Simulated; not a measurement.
{"formula": "La2CuAu3", "space_group": "Pmm2", "property": "Mössbauer parameters", "of": {"nucleus": "197Au"}, "method": {"name": "r²SCAN", "program": "dft", "known_error": "Those of linear gold(I) were 11 to 38% too small, and those of square-planar gold(III) up to 1.9 mm/s off, most of all where the measured one is near zero."}, "notes": ["Spin–orbit coupling is left out, which can move the gradients at and beside Au. In our tests it moved some heavy elements' by next to nothing, and Bi's in Bi₂Se₃ by over half.", "The line was fitted to shifts from −1.47 to +2.45 mm/s, so one outside that range may be further off."], "values": {"sites": {"Au1": {"isomer_shift_mm_per_s": null, "quadrupole_splitting_mm_per_s": 3.54, "Vzz_1e21_V_per_m2": 32.8, "asymmetry": 0.33, "Vzz_axis": "along a"}, "Au2": {"isomer_shift_mm_per_s": null, "quadrupole_splitting_mm_per_s": 3.57, "Vzz_1e21_V_per_m2": 33.5, "asymmetry": 0.17, "Vzz_axis": "along a"}, "Au3": {"isomer_shift_mm_per_s": null, "quadrupole_splitting_mm_per_s": 3.43, "Vzz_1e21_V_per_m2": 32.0, "asymmetry": 0.25, "Vzz_axis": "along a"}}}, "structure": {"cell": {"a": 3.819, "b": 4.582, "c": 8.077}, "sites": [["La", "1a", 0, 0, 0], ["La", "1b", 0, 0.5, 0.4958], ["Cu", "1c", 0.5, 0, 0.3246], ["Au", "1c", 0.5, 0, 0.6426], ["Au", "1d", 0.5, 0.5, 0.1808], ["Au", "1d", 0.5, 0.5, 0.837]], "relaxed_in": "r²SCAN", "starting_structure": "a calculated one from the Open Quantum Materials Database"}, "ground_state": {"method": "r²SCAN", "program": "dft", "energy_above_hull_meV_per_atom": 0, "magnetic_order": "none"}, "notes_on_the_results": {"notes": ["The parameters are for atoms at rest. Velocities are for the γ ray of 77.3 keV. The splitting has the sign of eQVzz, for the ground level's tabulated quadrupole moment Q of +547 mb (Stone, IAEA, INDC(NDS)-0833, 2021). A site's number counts its element's sites in the structure's order.", "At Au1 the isomer shift comes out as +5.78 mm/s.", "At Au2 the isomer shift comes out as +5.87 mm/s.", "At Au3 the isomer shift comes out as +5.46 mm/s.", "By Löwdin's projections in the DFT code, Au1's d orbitals hold 9.65 electrons, and dxy + dx²−y² − (dxz + dyz)/2 − dz² is −0.02, with z along the axis of Vzz; Au2's d orbitals hold 9.64 electrons, and dxy + dx²−y² − (dxz + dyz)/2 − dz² is −0.02, with z along the axis of Vzz; Au3's d orbitals hold 9.65 electrons, and dxy + dx²−y² − (dxz + dyz)/2 − dz² is −0.02, with z along the axis of Vzz. These counts move charge from anions to cations, so they compare only between sites with like neighbours, and to about 0.03 electron. A positive imbalance makes Vzz more positive, but uneven p orbitals, which aren't counted, often outweigh it.", "The isomer shift is against a source in Pt, from the density at the nucleus by a straight line that is fitted to the measured shifts of 12 sites. It misses those by nearly a fifth of their range, so the shift isn't given as a value."]}, "run_times": {"this_property": ["r²SCAN single point with electric field gradients (6 atoms, 2,730 k-points): 3.2 min on 4 vCPUs (Intel Xeon).", "r²SCAN single point with electric field gradients on a coarser k-mesh as a check (6 atoms, 1,320 k-points): 35 s on 4 vCPUs (Intel Xeon).", "r²SCAN single point (6 atoms, 630 k-points): 45 s on 4 vCPUs (AMD EPYC).", "Together these used 18 vCPU-minutes."]}}